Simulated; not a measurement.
{"fragment": "H", "formula": "H", "covered_by": "O*, 6 in the cell, or 6.4 a nm²", "face": "NiAl(110)", "about": "Part of a network of reactions for the thermal atomic layer deposition of NiAl on itself. The slab was cut from the crystal at rev-vdW-DF2's lattice (a = 2.881 Å), and is 6.2 Å thick, with its lowest 50% of atoms held and Al and Ni outermost. In rev-vdW-DF2 it had the lowest surface energy of 8 endings of 5 low-index faces that aren't polar, each in its smallest cell, at chemical potentials midway between those of the film's equilibria with its two neighbouring solids. In rev-vdW-DF2's tests of this slab with Cl, CO and an adatom, a finer k-mesh than the energies' moved an energy of adsorption by up to 0.02 eV (1.2%), a wider cell (where the site was the same) by 0.01 eV (1.1%), and more held layers by 0.04 eV (2.9%), where the percentages are of those energies' mean size.", "method": "Plane-wave PAW DFT in our DFT code. rev-vdW-DF2 made the structures and vibrations, from starts that learned potentials proposed, and r²SCAN+rVV10, optB88-vdW and RPBE are single points on those structures. optB88-vdW is close kin to rev-vdW-DF2, so their agreement shows little. RPBE has no dispersion, so it binds large fragments too weakly, to the slab and to each other. A star marks what is adsorbed. Energies are electronic, with no zero-point energy unless they say so. PET-MAD ran with D3 dispersion. The slab is Al32Ni32, with its lowest 32 atoms held, in a cell of 0.94 nm² by 20 Å, with a dipole correction. Its k-mesh is 2×2 shifted for structures and 3×3 for energies, which are extrapolated from a Gaussian smearing of 0.2 eV. Each energy had a search for lower electronic states. rev-vdW-DF2's also tested for a magnet, and the other methods have spin only where it found one. In a bond or a structure the slab's atoms are marked (s) and the layer's (l), and z is from the slab's highest atom under the layer alone. Atoms count as bonded within 1.22 times the sum of their covalent radii plus 0.1 Å, and hollows of different stacking aren't told apart. Wavenumbers are with the slab held still, so by the reduced mass the stretch of a bond to one of its atoms is too low, by up to about half where that atom is much the lighter. The layer is held still too, so the stretch of a heavy atom's bond to one of its light atoms can be several times too low. The layer's copies are spectators, and whatever the equation names is added to them. Every structure has that same count, which stay whole on the slab but are arranged anew, and its energy is taken against the layer alone, as its own search arranged it, which needn't be the lowest way. What is added can squeeze the spectators into the rest of a small cell, which can cost more than on a wide face at this coverage. Only a metal atom that is added, bare or in a complex, may bond to spectators, and not if one of its ligands is their like. Any other bond to one counts as another species, and so as another step. Whether such a layer would form, or last at a process's temperature, isn't tested here.", "the_layer_alone_in_rev-vdW-DF2": {"copies_by_their_bonds": {"O to 2 Al and 1 Ni": 6}}, "known_errors": ["Against 9 binding energies of H, O and small molecules on Ru, Rh and Ir, derived from measurements, the mean absolute error was 0.33 eV (29% of the mean size) in rev-vdW-DF2, 0.49 (43%) in r²SCAN+rVV10, 0.33 (29%) in optB88-vdW and 0.29 (25%) in RPBE. In rev-vdW-DF2, all of them were too strong. RPBE's error is mostly that of NH₃ and two alkanes, which it binds too weakly or not at all. In rev-vdW-DF2, 7 differences between them of over 0.2 eV (0.61 on average) were 25% off, and 100% had the right sign. So rev-vdW-DF2 missed our pass mark (0.2 eV and 25%, with differences under 50% off and 85% right in sign). Trends between faces are barely tested. No measured case had a halogen, a precursor or a large ligand, or was on Mo or a compound.", "That check is of clean faces. Among spectators only two values were checked, water's binding among O on Ru and CO's barrier to burning among O on Rh (with 0.44 of a layer, against the measured 0.5), and the mean absolute error was 0.18 eV (20% of the mean size) in rev-vdW-DF2, 0.33 (37%) in r²SCAN+rVV10, 0.18 (21%) in optB88-vdW and 0.27 (30%) in RPBE. These are too few for a pass.", "A lower arrangement may exist. A fragment that is no step's reactant has seldom had such a start.", "Of 161 random states and tops on covered faces, a search twice as long from another seed found one lower by over 0.1 eV for 29 (18%), by 1.12 eV at most, and only a higher one for 25. It found one for 1 of the 2 that had none.", "In 14 random cases with no spin in the narrower cells, VASP's r²SCAN+rVV10 gave the saddles' heights over their two ends within 0.008 eV of this program's on average (1.0% of their mean size), and 0.04 eV at worst."], "search": "The learned potential PET-MAD relaxed 72 starts, and then 32 changes to the lowest. Another learned potential relaxed the lowest again. DFT relaxed 5 of the proposed structures.", "reaction": "0.5 H2(g) → H*", "its_energy_eV": {"covered": {"rev-vdW-DF2": -0.31, "r²SCAN+rVV10": -0.49, "optB88-vdW": -0.24, "RPBE": -0.19, "range": "0.30 eV, 98% of their mean size (0.25 eV without RPBE)", "signs": "agree"}, "clean": {"rev-vdW-DF2": -0.31, "r²SCAN+rVV10": -0.45, "optB88-vdW": -0.25, "RPBE": -0.18}}, "rise_from_the_clean_face_eV": {"rev-vdW-DF2": 0.0, "r²SCAN+rVV10": -0.04, "optB88-vdW": 0.01, "RPBE": -0.01, "range": "0.05 eV, of values near zero (0.05 eV without RPBE)", "signs": "too near zero to tell"}, "in_rev-vdW-DF2": {"bonded": "H to 1 Al and 2 Ni", "bonded_on_the_clean_face": "H to 1 Al and 2 Ni", "bonds_to_the_slab_Å": {"H1–Ni(s)": [1.7, 1.7], "H1–Al(s)": [2.03]}, "bader_charge_e": -0.44, "work_function_eV": {"the_layer_alone": 5.46, "with_it": 5.46}, "wavenumbers_cm-1": "496 948 1110", "to_the_nearest_spectators_Å": ["H1–O(l) 3.01", "H1–O(l) 3.01", "H1–O(l) 4.53"], "structure_Å": "H1 0.00 0.00 0.44; Al(s) -1.59 1.13 -0.11; Ni(s) -0.66 -1.17 -0.61; Ni(s) 0.88 1.01 -0.61; O(l) -2.98 0.34 0.67; O(l) -1.31 2.69 0.67; O(l) -1.27 -4.34 0.71"}, "run_times": ["a search for a fragment's layers with the learned potential PET-MAD (80 atoms): 1,300 s on 16 vCPUs (AMD EPYC).", "anneals by molecular dynamics, and relaxations with a learned potential, and not DFT (70 atoms): 71 s on one shared H100.", "relaxations with a learned potential, and not DFT, 2 runs (70 to 71 atoms): 1 s each on one shared H100.", "rev-vdW-DF2 relaxation of a slab in our DFT code, 9 runs (70 to 71 atoms): 24 to 60 s each on 16 vCPUs (AMD EPYC, Intel Xeon).", "rev-vdW-DF2 single point on a slab in our DFT code, with a search for lower electronic states, 5 runs (70 to 71 atoms): 28 to 335 s each on 16 vCPUs (AMD EPYC, Intel Xeon).", "a search for a fragment's poses with the learned potential PET-MAD (65 atoms): 31 s on 16 vCPUs (AMD EPYC).", "a search for a fragment's poses among spectators with the learned potential PET-MAD (71 atoms): 168 s on 16 vCPUs (Intel Xeon).", "r²SCAN+rVV10 single point on a slab in our DFT code, with a search for lower electronic states, 2 runs (70 to 71 atoms): 76 to 181 s each on 16 vCPUs (AMD EPYC, Intel Xeon).", "optB88-vdW single point on a slab in our DFT code, with a search for lower electronic states, 2 runs (70 to 71 atoms): 49 to 55 s each on 16 vCPUs (AMD EPYC, Intel Xeon).", "RPBE single point on a slab in our DFT code, with a search for lower electronic states, 2 runs (70 to 71 atoms): 14 to 23 s each on 16 vCPUs (AMD EPYC).", "rev-vdW-DF2 force constants of an adsorbate by finite differences in our DFT code (71 atoms): 62 s on 16 vCPUs (Intel Xeon)."]}